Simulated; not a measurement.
{"formula": "GaP", "space_group": "P6_3mc", "property": "point defect", "of": {"defect": "P on Ga's site"}, "method": {"name": "HSE06 supercell at one k-point, with the atoms held where r²SCAN left them after a search in PBEsol, and corrected for its size", "program": "VASP 6.6.1, with our DFT code for the band gap and the permittivities, and pydefect 0.10.1 for the correction", "known_error": "This sort of defect wasn't checked systematically, but donors' levels deeper than 0.1 eV were 0.3 eV from measured ones on average, and anion vacancies' 0.5 eV."}, "notes": ["Charges from +2 to −2 were calculated, in a supercell of 48 atoms whose images lie 10.0 Å apart. There, at one mean-value k-point, away from Γ, VASP relaxed 19 defect structures with PBEsol, and then, with r²SCAN, the best at each charge that the defect held. A relaxation stops, often at its first step in the second functional, once it is predicted to gain under 4 meV more in the first or 8 meV in the second, and that gain is counted. One that runs out of steps may have up to 50 meV left. The size correction (after Kumagai and Oba) uses a static permittivity of 10.9 to 11.6 by axis.", "Only the nearest neighbours are listed, so longer bonds may be left out.", "The remaining notes are on the crystal's structure and ground state.", "The gap in r²SCAN is typically 20 to 30% too narrow, by our tests."], "values": {"host_band_gap_eV": 2.17, "stable_charges": [2, 0, -1], "further_charges_may_be_stable": true, "transition_levels": [{"charges": "+2/0", "above_valence_band_eV": 0.99, "below_conduction_band_eV": 1.18}, {"charges": "0/-1", "above_valence_band_eV": 1.96, "below_conduction_band_eV": 0.2}]}, "structure": {"cell": {"a": 3.844, "c": 6.334}, "sites": [["Ga", "2b", "1/3", "2/3", 0], ["P", "2b", "1/3", "2/3", 0.3739]], "relaxed_in": "r²SCAN", "starting_structure": "a calculated one from the Open Quantum Materials Database"}, "ground_state": {"method": "r²SCAN", "program": "our DFT code", "energy_above_hull_meV_per_atom": 10, "magnetic_order": "none"}, "notes_on_the_results": {"notes": ["VASP then ran HSE06 on five of the defect's structures and on the perfect cell, with the atoms held. Those are the states that were stable in r²SCAN or might become so, and the hybrid hasn't tested any other charge. The valence-band top is the perfect cell's highest level, moved by r²SCAN's step from its k-point to the true top, and the gap of 2.2 eV is HSE06's by our DFT code.", "As the Fermi level rises through the gap, the defect's charge goes from +2 to 0, then −1. (+2/0) lies 0.99 eV above the valence-band top and 1.18 eV below the conduction-band bottom. It takes more than one electron at once, but there the charge +1 lies 0.00 eV higher, so near that a negative U isn't shown. (0/−1) lies 1.96 eV above the valence-band top and 0.20 eV below the conduction-band bottom.", "Counting from the valence-band top, the study from r²SCAN's energies, in the same gap, has (+2/+1) at 0.85 eV; (+1/0) at 0.98 eV; (0/−1) at 1.80 eV.", "At a charge of +2, it has 4 P at 2.23 to 2.26 Å, where Ga had 4 P at 2.36 Å. At a charge of 0, it has 3 P at 2.20 to 2.24 Å, where Ga had 4 P at 2.36 Å (of which 1 P is now 3.50 Å away), and lies 1.3 Å off the site. At a charge of −1, with one unpaired electron and 38% of the atoms' spin on one P, it has 3 P at 2.29 Å, where Ga had 4 P at 2.36 Å (of which 1 P is now 3.24 Å away), and lies 1.0 Å off the site.", "The remaining notes are on the crystal's structure and ground state.", "The crystal lies 10 meV per atom above another structure of this formula, a measured one (COD 9008846) in space group F-43m."]}, "run_times": {"this_property": ["Our DFT code, r²SCAN single point (4 atoms, 144 k-points): 5 s on 4 vCPUs (Intel Xeon Platinum 8375C).", "Our DFT code, HSE06 single point with band energies (4 atoms, 144 k-points, bands at 2 k-points): 13 s on 16 vCPUs (AMD EPYC).", "Our DFT code, r²SCAN single point with band energies (4 atoms, 320 k-points, bands at 4 k-points): 5 s on 4 vCPUs (AMD EPYC).", "Our DFT code, r²SCAN DFPT Γ-point phonons, permittivity and Born charges with their ground state (4 atoms, 245 k-points, 600-point k-mesh for the density and further k-points of its own for the field's response): 34 s on 4 vCPUs (AMD EPYC).", "pydefect, finite-size charge corrections, 22 runs: 2 to 3 s each on 4 vCPUs (AMD EPYC), summing to 54 s.", "Its runs, timed or not, include those on the perfect crystal, and the semilocal search for the defect's structures."]}}